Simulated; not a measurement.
{"material": "amorphous Mg₀.₉Hf₀.₁O₀.₆₇N₀.₂₉ on GaN", "family": "amorphous insulators on GaN and silicon carbide", "design": {"channel": "GaN", "host": "Mg", "guest": "Hf", "share": 0.1, "nitrogen": 0.3}, "what": "one periodic stack of amorphous Mg₀.₉Hf₀.₁O₀.₆₇N₀.₂₉ and GaN(0001), with two interfaces", "formula": "Ga120Hf7Mg63H18N142O53", "method": "Quenched from the melt with the learned potential PET-MAD, and partly relaxed in r²SCAN with the channel's inner planes held. The barriers use this stack's line-up, HSE06 edges for the channel, and dielectric-dependent PBE0 edges for the vibrating glass. The channel is two mirrored halves, whose backs are capped with hydrogen and face each other across a gap.", "check_against_measurements": {"summary": "Barriers for holes were compared with 18 photoemission values from three groups, mostly of simple oxides on GaN. A change of insulator within one group's values was 0.63 eV off, against 1.03 eV for predicting no change, but among the metal oxides alone it was hardly better than predicting no change. Barriers for electrons failed the same check (1.6 eV off, no better than no change), and oxynitrides, the interface's own dipole and the other properties are unchecked.", "properties": {"barrier for holes": {"bar": "missed, with an error in a change of 0.63 eV, where 0.5 was allowed and predicting no change gives 1.03", "least_change_taken_as_resolved": "0.65 eV"}}, "failed": {"barrier for electrons": "an error in a change of 1.63 eV, against a bar of 0.50 and 1.60 for predicting no change"}}, "known_limit": "Against 12 measured cases on GaN and SiC, ten of this method's conduction edges were within about 0.8 eV, as often high as low. MgO's was about 3 eV too low, and that of an oxide of Al and Ti 1.5 eV too high. So a change in the barrier for electrons between insulators was no better than predicting none.", "caveats": ["By our own rule, a cell is partly crystallised if its cations' strongest Bragg peak is over half a perfect crystal's. Glassy ones have 0.15 to 0.4 of it, and some lie between.", "The hybrid's gaps of these glasses can miss those of real films by about 2 eV either way. Silica's is 9.9 eV against a measured 8.9 (Afanas'ev and Stesmans, 2000), and MgO's barriers on GaN are 2.3 eV for holes and 0.1 for electrons, against a measured 1.2 and 2.8 (Supardan and colleagues, 2019)."], "why_null": "On GaN, this method put the conduction edge about 3 eV too low for MgO, and 1.5 eV too high for an oxide of Al and Ti, so it gives no barrier for electrons for insulators like those.", "against_photoemission": "This very pair wasn't compared. In the check's MgO on GaN, the insulator's conduction edge over the channel's valence edge is 2.91 eV below one group's measured value, and the barrier for holes is 1.12 eV above one group's measured value. Nitrogen moves the valence edge, and this design may miss by another amount.", "quench_ps": 13.8, "partly_crystallised": false, "strongest_bragg_peak_of_the_cations": 0.376, "barriers_ev": {"electrons": null, "holes": 0.916}, "r2scan_gap_at_one_k_point_ev": 1.025, "largest_force_left_ev_angstrom": 0.246, "structure_from_learned_potential": {"lattice_angstrom": [[9.567, 5.524, 0.0], [-9.567, 5.524, 0.0], [0.0, 0.0, 47.5]], "sites_fractional": [["Ga", 0.9971, 0.5007, 0.5916], ["Ga", 0.1703, 0.8353, 0.5906], ["Ga", 0.9987, 0.9993, 0.5892], ["Ga", 0.1641, 0.3384, 0.5888], ["Ga", 0.3347, 0.6676, 0.59], ["Ga", 0.3281, 0.1669, 0.5918], ["Ga", 0.4952, 0.4967, 0.5892], ["Ga", 0.6588, 0.8284, 0.591], ["Ga", 0.502, 0.0051, 0.5897], ["Ga", 0.6628, 0.3337, 0.5908], ["Ga", 0.8332, 0.6668, 0.5895], ["Ga", 0.8332, 0.1655, 0.5952], ["N", 0.1654, 0.6664, 0.5776], ["N", 0.3326, 0.0033, 0.5774], ["N", 0.1646, 0.1688, 0.577], ["N", 0.3329, 0.5022, 0.5759], ["N", 0.4962, 0.8359, 0.5763], ["N", 0.4953, 0.3294, 0.5771], ["N", 0.6647, 0.6628, 0.5765], ["N", 0.8306, 0.9991, 0.5777], ["N", 0.6701, 0.1704, 0.5777], ["N", 0.8308, 0.4988, 0.5773], ["N", 0.0021, 0.8331, 0.5771], ["N", 0.9941, 0.3333, 0.5776], ["Ga", 0.1664, 0.6663, 0.5363], ["Ga", 0.3335, 0.0007, 0.5362], ["Ga", 0.1669, 0.167, 0.5359], ["Ga", 0.3335, 0.5006, 0.5353], ["Ga", 0.4998, 0.8337, 0.5358], ["Ga", 0.4995, 0.3324, 0.536], ["Ga", 0.6666, 0.6666, 0.5359], ["Ga", 0.8325, 0.0006, 0.5367], ["Ga", 0.6684, 0.1674, 0.5366], ["Ga", 0.8331, 0.4995, 0.5361], ["Ga", 0.0004, 0.8333, 0.5358], ["Ga", 0.9978, 0.3325, 0.5365], ["N", 0.0, 0.5, 0.5225], ["N", 0.1667, 0.8333, 0.5225], ["N", 0.0, 0.0, 0.5225], ["N", 0.1667, 0.3333, 0.5225], ["N", 0.3333, 0.6667, 0.5225], ["N", 0.3333, 0.1667, 0.5225], ["N", 0.5, 0.5, 0.5225], ["N", 0.6667, 0.8333, 0.5225], ["N", 0.5, 0.0, 0.5225], ["N", 0.6667, 0.3333, 0.5225], ["N", 0.8333, 0.6667, 0.5225], ["N", 0.8333, 0.1667, 0.5225], ["Ga", 0.0, 0.5, 0.4813], ["Ga", 0.1667, 0.8333, 0.4813], ["Ga", 0.0, 0.0, 0.4813], ["Ga", 0.1667, 0.3333, 0.4813], ["Ga", 0.3333, 0.6667, 0.4813], ["Ga", 0.3333, 0.1667, 0.4813], ["Ga", 0.5, 0.5, 0.4813], ["Ga", 0.6667, 0.8333, 0.4813], ["Ga", 0.5, 0.0, 0.4813], ["Ga", 0.6667, 0.3333, 0.4813], ["Ga", 0.8333, 0.6667, 0.4813], ["Ga", 0.8333, 0.1667, 0.4813], ["N", 0.1667, 0.6667, 0.4679], ["N", 0.3333, 1.0, 0.4679], ["N", 0.1667, 0.1667, 0.4679], ["N", 0.3333, 0.5, 0.4679], ["N", 0.5, 0.8333, 0.4679], ["N", 0.5, 0.3333, 0.4679], ["N", 0.6667, 0.6667, 0.4679], ["N", 0.8333, 1.0, 0.4679], ["N", 0.6667, 0.1667, 0.4679], ["N", 0.8333, 0.5, 0.4679], ["N", 0.0, 0.8333, 0.4679], ["N", 1.0, 0.3333, 0.4679], ["Ga", 0.1667, 0.6667, 0.4267], ["Ga", 0.3333, 1.0, 0.4267], ["Ga", 0.1667, 0.1667, 0.4267], ["Ga", 0.3333, 0.5, 0.4267], ["Ga", 0.5, 0.8333, 0.4267], ["Ga", 0.5, 0.3333, 0.4267], ["Ga", 0.6667, 0.6667, 0.4267], ["Ga", 0.8333, 1.0, 0.4267], ["Ga", 0.6667, 0.1667, 0.4267], ["Ga", 0.8333, 0.5, 0.4267], ["Ga", 0.0, 0.8333, 0.4267], ["Ga", 1.0, 0.3333, 0.4267], ["N", 0.0, 0.5, 0.4132], ["N", 0.1667, 0.8333, 0.4132], ["N", 0.0, 0.0, 0.4132], ["N", 0.1667, 0.3333, 0.4132], ["N", 0.3333, 0.6667, 0.4132], ["N", 0.3333, 0.1667, 0.4132], ["N", 0.5, 0.5, 0.4132], ["N", 0.6667, 0.8333, 0.4132], ["N", 0.5, 0.0, 0.4132], ["N", 0.6667, 0.3333, 0.4132], ["N", 0.8333, 0.6667, 0.4132], ["N", 0.8333, 0.1667, 0.4132], ["Ga", 0.0, 0.5, 0.372], ["Ga", 0.1667, 0.8333, 0.372], ["Ga", 0.0, 0.0, 0.372], ["Ga", 0.1667, 0.3333, 0.372], ["Ga", 0.3333, 0.6667, 0.372], ["Ga", 0.3333, 0.1667, 0.372], ["Ga", 0.5, 0.5, 0.372], ["Ga", 0.6667, 0.8333, 0.372], ["Ga", 0.5, 0.0, 0.372], ["Ga", 0.6667, 0.3333, 0.372], ["Ga", 0.8333, 0.6667, 0.372], ["Ga", 0.8333, 0.1667, 0.372], ["N", 0.1667, 0.6667, 0.3585], ["N", 0.3333, 1.0, 0.3585], ["N", 0.1667, 0.1667, 0.3585], ["N", 0.3333, 0.5, 0.3585], ["N", 0.5, 0.8333, 0.3585], ["N", 0.5, 0.3333, 0.3585], ["N", 0.6667, 0.6667, 0.3585], ["N", 0.8333, 1.0, 0.3585], ["N", 0.6667, 0.1667, 0.3585], ["N", 0.8333, 0.5, 0.3585], ["N", 0.0, 0.8333, 0.3585], ["N", 1.0, 0.3333, 0.3585], ["H", 0.3333, 1.0, 0.337], ["H", 0.1667, 0.1667, 0.337], ["H", 0.3333, 0.5, 0.337], ["H", 0.5, 0.8333, 0.337], ["H", 0.6667, 0.6667, 0.337], ["H", 0.6667, 0.1667, 0.337], ["H", 0.8333, 0.5, 0.337], ["H", 0.0, 0.8333, 0.337], ["H", 1.0, 0.3333, 0.337], ["Ga", 0.9973, 0.4955, 0.9992], ["Ga", 0.1693, 0.8327, 0.0001], ["Ga", 0.9982, 0.9976, 0.0012], ["Ga", 0.163, 0.3295, 0.0017], ["Ga", 0.3345, 0.6686, 0.002], ["Ga", 0.3326, 0.1664, 0.9963], ["Ga", 0.4995, 0.4964, 0.9994], ["Ga", 0.6645, 0.8315, 0.9967], ["Ga", 0.5002, 0.0029, 0.9965], ["Ga", 0.6655, 0.3302, 0.9996], ["Ga", 0.8345, 0.6633, 0.0011], ["Ga", 0.8342, 0.1639, 0.9993], ["N", 0.1645, 0.664, 0.0138], ["N", 0.3335, 0.0008, 0.0129], ["N", 0.1655, 0.1639, 0.0137], ["N", 0.3336, 0.4981, 0.0133], ["N", 0.5026, 0.8359, 0.013], ["N", 0.5001, 0.3315, 0.0128], ["N", 0.666, 0.6656, 0.0123], ["N", 0.83, 0.9961, 0.013], ["N", 0.6689, 0.1664, 0.0126], ["N", 0.8305, 0.4959, 0.0139], ["N", 0.0006, 0.8312, 0.0134], ["N", 0.9969, 0.3296, 0.014], ["Ga", 0.1661, 0.6664, 0.0547], ["Ga", 0.3341, 0.0008, 0.0537], ["Ga", 0.1675, 0.1661, 0.0545], ["Ga", 0.3338, 0.4998, 0.0547], ["Ga", 0.5014, 0.8351, 0.0539], ["Ga", 0.4997, 0.3325, 0.054], ["Ga", 0.6663, 0.6671, 0.054], ["Ga", 0.8323, 0.9993, 0.0542], ["Ga", 0.6666, 0.1662, 0.0539], ["Ga", 0.8328, 0.4989, 0.0547], ["Ga", 0.0007, 0.8332, 0.0547], ["Ga", 0.9991, 0.3327, 0.0548], ["N", 0.0, 0.5, 0.0682], ["N", 0.1667, 0.8333, 0.0682], ["N", 0.0, 0.0, 0.0682], ["N", 0.1667, 0.3333, 0.0682], ["N", 0.3333, 0.6667, 0.0682], ["N", 0.3333, 0.1667, 0.0682], ["N", 0.5, 0.5, 0.0682], ["N", 0.6667, 0.8333, 0.0682], ["N", 0.5, 0.0, 0.0682], ["N", 0.6667, 0.3333, 0.0682], ["N", 0.8333, 0.6667, 0.0682], ["N", 0.8333, 0.1667, 0.0682], ["Ga", 0.0, 0.5, 0.1094], ["Ga", 0.1667, 0.8333, 0.1094], ["Ga", 0.0, 0.0, 0.1094], ["Ga", 0.1667, 0.3333, 0.1094], ["Ga", 0.3333, 0.6667, 0.1094], ["Ga", 0.3333, 0.1667, 0.1094], ["Ga", 0.5, 0.5, 0.1094], ["Ga", 0.6667, 0.8333, 0.1094], ["Ga", 0.5, 0.0, 0.1094], ["Ga", 0.6667, 0.3333, 0.1094], ["Ga", 0.8333, 0.6667, 0.1094], ["Ga", 0.8333, 0.1667, 0.1094], ["N", 0.1667, 0.6667, 0.1228], ["N", 0.3333, 1.0, 0.1228], ["N", 0.1667, 0.1667, 0.1228], ["N", 0.3333, 0.5, 0.1228], ["N", 0.5, 0.8333, 0.1228], ["N", 0.5, 0.3333, 0.1228], ["N", 0.6667, 0.6667, 0.1228], ["N", 0.8333, 1.0, 0.1228], ["N", 0.6667, 0.1667, 0.1228], ["N", 0.8333, 0.5, 0.1228], ["N", 0.0, 0.8333, 0.1228], ["N", 1.0, 0.3333, 0.1228], ["Ga", 0.1667, 0.6667, 0.164], ["Ga", 0.3333, 1.0, 0.164], ["Ga", 0.1667, 0.1667, 0.164], ["Ga", 0.3333, 0.5, 0.164], ["Ga", 0.5, 0.8333, 0.164], ["Ga", 0.5, 0.3333, 0.164], ["Ga", 0.6667, 0.6667, 0.164], ["Ga", 0.8333, 1.0, 0.164], ["Ga", 0.6667, 0.1667, 0.164], ["Ga", 0.8333, 0.5, 0.164], ["Ga", 0.0, 0.8333, 0.164], ["Ga", 1.0, 0.3333, 0.164], ["N", 0.0, 0.5, 0.1775], ["N", 0.1667, 0.8333, 0.1775], ["N", 0.0, 0.0, 0.1775], ["N", 0.1667, 0.3333, 0.1775], ["N", 0.3333, 0.6667, 0.1775], ["N", 0.3333, 0.1667, 0.1775], ["N", 0.5, 0.5, 0.1775], ["N", 0.6667, 0.8333, 0.1775], ["N", 0.5, 0.0, 0.1775], ["N", 0.6667, 0.3333, 0.1775], ["N", 0.8333, 0.6667, 0.1775], ["N", 0.8333, 0.1667, 0.1775], ["Ga", 0.0, 0.5, 0.2187], ["Ga", 0.1667, 0.8333, 0.2187], ["Ga", 0.0, 0.0, 0.2187], ["Ga", 0.1667, 0.3333, 0.2187], ["Ga", 0.3333, 0.6667, 0.2187], ["Ga", 0.3333, 0.1667, 0.2187], ["Ga", 0.5, 0.5, 0.2187], ["Ga", 0.6667, 0.8333, 0.2187], ["Ga", 0.5, 0.0, 0.2187], ["Ga", 0.6667, 0.3333, 0.2187], ["Ga", 0.8333, 0.6667, 0.2187], ["Ga", 0.8333, 0.1667, 0.2187], ["N", 0.1667, 0.6667, 0.2322], ["N", 0.3333, 1.0, 0.2322], ["N", 0.1667, 0.1667, 0.2322], ["N", 0.3333, 0.5, 0.2322], ["N", 0.5, 0.8333, 0.2322], ["N", 0.5, 0.3333, 0.2322], ["N", 0.6667, 0.6667, 0.2322], ["N", 0.8333, 1.0, 0.2322], ["N", 0.6667, 0.1667, 0.2322], ["N", 0.8333, 0.5, 0.2322], ["N", 0.0, 0.8333, 0.2322], ["N", 1.0, 0.3333, 0.2322], ["H", 0.3333, 1.0, 0.2537], ["H", 0.1667, 0.1667, 0.2537], ["H", 0.3333, 0.5, 0.2537], ["H", 0.5, 0.8333, 0.2537], ["H", 0.6667, 0.6667, 0.2537], ["H", 0.6667, 0.1667, 0.2537], ["H", 0.8333, 0.5, 0.2537], ["H", 0.0, 0.8333, 0.2537], ["H", 1.0, 0.3333, 0.2537], ["Mg", 0.3277, 0.4929, 0.6471], ["O", 0.4451, 0.1588, 0.6804], ["O", 0.0484, 0.51, 0.792], ["Mg", 0.6726, 0.1824, 0.646], ["O", 0.7143, 0.0243, 0.9022], ["O", 0.2918, 0.7028, 0.7402], ["O", 0.5066, 0.7583, 0.8534], ["Mg", 0.3676, 0.3745, 0.7597], ["O", 0.4558, 0.0495, 0.7448], ["Mg", 0.4944, 0.8447, 0.6443], ["O", 0.9969, 0.5146, 0.6311], ["Mg", 0.4751, 0.1576, 0.82], ["O", 0.8992, 0.8051, 0.8572], ["O", 0.174, 0.5555, 0.6811], ["Mg", 0.0011, 0.5117, 0.8878], ["Mg", 0.1399, 0.1787, 0.6443], ["Mg", 0.4263, 0.5538, 0.8397], ["N", 0.8154, 0.9107, 0.6827], ["O", 0.1586, 0.3314, 0.9624], ["N", 0.6212, 0.551, 0.8433], ["Mg", 0.4577, 0.6794, 0.7529], ["N", 0.9857, 0.4887, 0.9603], ["O", 0.1803, 0.84, 0.6307], ["O", 0.8386, 0.6678, 0.6291], ["N", 0.8359, 0.7819, 0.7352], ["O", 0.3871, 0.8675, 0.6774], ["Mg", 0.0046, 0.8304, 0.9441], ["O", 0.0916, 0.8015, 0.8181], ["Mg", 0.766, 0.3012, 0.8502], ["O", 0.1885, 0.9652, 0.9051], ["N", 0.4073, 0.2649, 0.7937], ["O", 0.6662, 0.33, 0.9581], ["Hf", 0.697, 0.8789, 0.7176], ["Mg", 0.055, 0.4532, 0.8337], ["Mg", 0.0036, 0.3501, 0.6501], ["Mg", 0.2672, 0.5472, 0.7941], ["O", 0.6519, 0.336, 0.6305], ["N", 0.182, 0.6489, 0.8602], ["Mg", 0.8172, 0.7357, 0.6895], ["Mg", 0.328, 0.8659, 0.7612], ["O", 0.1686, 0.1147, 0.8544], ["N", 0.7946, 0.5704, 0.7912], ["O", 0.223, 0.4238, 0.8268], ["Mg", 0.6454, 0.0709, 0.7522], ["O", 0.8507, 0.3857, 0.6807], ["N", 0.667, 0.8295, 0.9561], ["O", 0.4828, 0.4815, 0.6282], ["N", 0.5028, 0.0115, 0.9575], ["Mg", 0.8167, 0.3901, 0.7886], ["Mg", 0.5435, 0.4565, 0.8823], ["Mg", 0.6784, 0.1633, 0.9422], ["O", 0.3122, 0.1624, 0.6315], ["Mg", 0.8542, 0.6248, 0.8344], ["O", 0.8426, 0.1578, 0.9584], ["Mg", 0.1929, 0.8007, 0.8956], ["Mg", 0.218, 0.2419, 0.8193], ["O", 0.9026, 0.4929, 0.8511], ["O", 0.1653, 0.351, 0.6272], ["O", 0.1666, 0.5049, 0.9141], ["N", 0.9723, 0.6048, 0.737], ["Hf", 0.315, 0.6289, 0.8868], ["Mg", 0.8175, 0.2919, 0.7184], ["Mg", 0.5295, 0.5188, 0.703], ["N", 0.6403, 0.8079, 0.6293], ["O", 0.881, 0.8531, 0.9143], ["Mg", 0.6714, 0.6526, 0.9435], ["Mg", 0.4873, 0.8363, 0.9445], ["Mg", 0.009, 0.8292, 0.6443], ["Mg", 0.4941, 0.3327, 0.9381], ["Mg", 0.0424, 0.9446, 0.8294], ["Mg", 0.0166, 0.6787, 0.7835], ["Mg", 0.4817, 0.3253, 0.6504], ["Hf", 0.0269, 0.8011, 0.7278], ["Mg", 0.166, 0.3408, 0.7061], ["N", 0.6972, 0.0703, 0.7095], ["O", 0.7234, 0.2815, 0.7546], ["Hf", 0.2671, 0.8105, 0.8322], ["O", 0.6759, 0.5549, 0.6757], ["Mg", 0.8658, 0.1153, 0.6839], ["N", 0.3773, 0.8071, 0.9072], ["N", 0.0397, 0.0894, 0.7942], ["Mg", 0.8486, 0.6897, 0.8931], ["O", 0.8554, 0.3392, 0.9082], ["Hf", 0.5863, 0.4878, 0.8034], ["N", 0.6875, 0.5261, 0.9124], ["O", 0.84, 0.6587, 0.9614], ["O", 0.0573, 0.2319, 0.6753], ["O", 0.358, 0.3863, 0.6823], ["N", 0.2154, 0.1995, 0.7355], ["O", 0.1658, 0.8255, 0.9601], ["N", 0.3269, 0.174, 0.9573], ["Hf", 0.8295, 0.9853, 0.9353], ["Mg", 0.8931, 0.1005, 0.8207], ["Mg", 0.075, 0.2376, 0.758], ["O", 0.3549, 0.7785, 0.7979], ["O", 0.3342, 0.664, 0.6295], ["Mg", 0.6544, 0.6454, 0.6408], ["Mg", 0.105, 0.5173, 0.7489], ["Mg", 0.5303, 0.2487, 0.7567], ["O", 0.0041, 0.3267, 0.7304], ["Mg", 0.1979, 0.0766, 0.7691], ["O", 0.3331, 0.6659, 0.9626], ["Mg", 0.3469, 0.0082, 0.6494], ["N", 0.4865, 0.596, 0.7925], ["O", 0.4935, 0.4975, 0.959], ["Mg", 0.4928, 0.0342, 0.7027], ["O", 0.3756, 0.4847, 0.8794], ["Mg", 0.5598, 0.8142, 0.8033], ["O", 0.5123, 0.6888, 0.7113], ["Mg", 0.3374, 0.7047, 0.7009], ["O", 0.5056, 0.0175, 0.6289], ["O", 0.0016, 0.6609, 0.9105], ["Mg", 0.3257, 0.0027, 0.9442], ["O", 0.155, 0.8804, 0.7618], ["N", 0.4014, 1.0, 0.8499], ["Mg", 0.1511, 0.1647, 0.9459], ["Mg", 0.3231, 0.0925, 0.8771], ["Mg", 0.2316, 0.2849, 0.8869], ["N", 0.8354, 0.1604, 0.6354], ["Mg", 0.1631, 0.6518, 0.9464], ["Mg", 0.8111, 0.4932, 0.6501], ["Mg", 0.0044, 0.5586, 0.6959], ["O", 0.9065, 0.2411, 0.8476], ["O", 0.5508, 0.4297, 0.7388], ["O", 0.0048, 0.9926, 0.6288], ["Mg", 0.7616, 0.5679, 0.748], ["Mg", 0.8196, 0.964, 0.6408], ["O", 0.6725, 0.2585, 0.8151], ["N", 0.0392, 0.167, 0.9087], ["Hf", 0.8296, 0.4904, 0.9377], ["Mg", 0.7032, 0.7713, 0.849], ["Mg", 0.3214, 0.4962, 0.9505], ["Mg", 0.0354, 0.994, 0.8899], ["Mg", 0.0099, 0.3369, 0.9399], ["Mg", 0.3368, 0.2176, 0.7034], ["O", 0.2432, 0.451, 0.7584], ["O", 0.9909, 0.9917, 0.9614], ["O", 0.0065, 0.7507, 0.6844], ["O", 0.7583, 0.9025, 0.8174], ["Mg", 0.8194, 0.8857, 0.7767], ["N", 0.6412, 0.8878, 0.7615], ["Mg", 0.5317, 0.9277, 0.8792], ["Mg", 0.89, 0.1904, 0.8886], ["Mg", 0.179, 0.6706, 0.6464], ["O", 0.4073, 0.2699, 0.8958]]}, "structure_after_r2scan": {"lattice_angstrom": [[9.567, 5.524, 0.0], [-9.567, 5.524, 0.0], [0.0, 0.0, 47.5]], "sites_fractional": [["Ga", 0.9981, 0.5001, 0.5918], ["Ga", 0.1722, 0.8349, 0.5908], ["Ga", 0.0002, 0.9989, 0.5894], ["Ga", 0.1659, 0.3383, 0.589], ["Ga", 0.3361, 0.667, 0.5902], ["Ga", 0.3291, 0.1662, 0.592], ["Ga", 0.4972, 0.4964, 0.5895], ["Ga", 0.6596, 0.8271, 0.5913], ["Ga", 0.5026, 0.0043, 0.5895], ["Ga", 0.6644, 0.3342, 0.5909], ["Ga", 0.8353, 0.6666, 0.5899], ["Ga", 0.8351, 0.1651, 0.5953], ["N", 0.1667, 0.6659, 0.5779], ["N", 0.3336, 0.003, 0.5775], ["N", 0.166, 0.1687, 0.5773], ["N", 0.3348, 0.5021, 0.5762], ["N", 0.4972, 0.8354, 0.5765], ["N", 0.4965, 0.329, 0.5773], ["N", 0.6667, 0.6623, 0.5768], ["N", 0.832, 0.9987, 0.578], ["N", 0.6712, 0.1704, 0.5781], ["N", 0.8323, 0.4988, 0.5775], ["N", 0.0039, 0.8329, 0.5774], ["N", 0.9961, 0.3333, 0.5778], ["Ga", 0.1666, 0.6663, 0.5364], ["Ga", 0.3335, 0.0007, 0.5362], ["Ga", 0.167, 0.1671, 0.536], ["Ga", 0.3337, 0.5006, 0.5355], ["Ga", 0.4998, 0.8336, 0.5358], ["Ga", 0.4996, 0.3324, 0.5361], ["Ga", 0.6668, 0.6665, 0.536], ["Ga", 0.8327, 0.0006, 0.5368], ["Ga", 0.6685, 0.1676, 0.5367], ["Ga", 0.8332, 0.4996, 0.5362], ["Ga", 0.0006, 0.8332, 0.536], ["Ga", 0.9981, 0.3326, 0.5367], ["N", 0.0, 0.5, 0.5225], ["N", 0.1667, 0.8333, 0.5225], ["N", 0.0, 0.0, 0.5225], ["N", 0.1667, 0.3333, 0.5225], ["N", 0.3333, 0.6667, 0.5225], ["N", 0.3333, 0.1667, 0.5225], ["N", 0.5, 0.5, 0.5225], ["N", 0.6667, 0.8333, 0.5225], ["N", 0.5, 0.0, 0.5225], ["N", 0.6667, 0.3333, 0.5225], ["N", 0.8333, 0.6667, 0.5225], ["N", 0.8333, 0.1667, 0.5225], ["Ga", 0.0, 0.5, 0.4813], ["Ga", 0.1667, 0.8333, 0.4813], ["Ga", 0.0, 0.0, 0.4813], ["Ga", 0.1667, 0.3333, 0.4813], ["Ga", 0.3333, 0.6667, 0.4813], ["Ga", 0.3333, 0.1667, 0.4813], ["Ga", 0.5, 0.5, 0.4813], ["Ga", 0.6667, 0.8333, 0.4813], ["Ga", 0.5, 0.0, 0.4813], ["Ga", 0.6667, 0.3333, 0.4813], ["Ga", 0.8333, 0.6667, 0.4813], ["Ga", 0.8333, 0.1667, 0.4813], ["N", 0.1667, 0.6667, 0.4679], ["N", 0.3333, 1.0, 0.4679], ["N", 0.1667, 0.1667, 0.4679], ["N", 0.3333, 0.5, 0.4679], ["N", 0.5, 0.8333, 0.4679], ["N", 0.5, 0.3333, 0.4679], ["N", 0.6667, 0.6667, 0.4679], ["N", 0.8333, 1.0, 0.4679], ["N", 0.6667, 0.1667, 0.4679], ["N", 0.8333, 0.5, 0.4679], ["N", 0.0, 0.8333, 0.4679], ["N", 1.0, 0.3333, 0.4679], ["Ga", 0.1667, 0.6667, 0.4267], ["Ga", 0.3333, 1.0, 0.4267], ["Ga", 0.1667, 0.1667, 0.4267], ["Ga", 0.3333, 0.5, 0.4267], ["Ga", 0.5, 0.8333, 0.4267], ["Ga", 0.5, 0.3333, 0.4267], ["Ga", 0.6667, 0.6667, 0.4267], ["Ga", 0.8333, 1.0, 0.4267], ["Ga", 0.6667, 0.1667, 0.4267], ["Ga", 0.8333, 0.5, 0.4267], ["Ga", 0.0, 0.8333, 0.4267], ["Ga", 1.0, 0.3333, 0.4267], ["N", 0.0, 0.5, 0.4132], ["N", 0.1667, 0.8333, 0.4132], ["N", 0.0, 0.0, 0.4132], ["N", 0.1667, 0.3333, 0.4132], ["N", 0.3333, 0.6667, 0.4132], ["N", 0.3333, 0.1667, 0.4132], ["N", 0.5, 0.5, 0.4132], ["N", 0.6667, 0.8333, 0.4132], ["N", 0.5, 0.0, 0.4132], ["N", 0.6667, 0.3333, 0.4132], ["N", 0.8333, 0.6667, 0.4132], ["N", 0.8333, 0.1667, 0.4132], ["Ga", 0.0, 0.5, 0.372], ["Ga", 0.1667, 0.8333, 0.372], ["Ga", 0.0, 0.0, 0.372], ["Ga", 0.1667, 0.3333, 0.372], ["Ga", 0.3333, 0.6667, 0.372], ["Ga", 0.3333, 0.1667, 0.372], ["Ga", 0.5, 0.5, 0.372], ["Ga", 0.6667, 0.8333, 0.372], ["Ga", 0.5, 0.0, 0.372], ["Ga", 0.6667, 0.3333, 0.372], ["Ga", 0.8333, 0.6667, 0.372], ["Ga", 0.8333, 0.1667, 0.372], ["N", 0.1667, 0.6667, 0.3585], ["N", 0.3333, 1.0, 0.3585], ["N", 0.1667, 0.1667, 0.3585], ["N", 0.3333, 0.5, 0.3585], ["N", 0.5, 0.8333, 0.3585], ["N", 0.5, 0.3333, 0.3585], ["N", 0.6667, 0.6667, 0.3585], ["N", 0.8333, 1.0, 0.3585], ["N", 0.6667, 0.1667, 0.3585], ["N", 0.8333, 0.5, 0.3585], ["N", 0.0, 0.8333, 0.3585], ["N", 1.0, 0.3333, 0.3585], ["H", 0.3333, 1.0, 0.337], ["H", 0.1667, 0.1667, 0.337], ["H", 0.3333, 0.5, 0.337], ["H", 0.5, 0.8333, 0.337], ["H", 0.6667, 0.6667, 0.337], ["H", 0.6667, 0.1667, 0.337], ["H", 0.8333, 0.5, 0.337], ["H", 0.0, 0.8333, 0.337], ["H", 1.0, 0.3333, 0.337], ["Ga", 0.998, 0.4969, 0.9991], ["Ga", 0.1701, 0.8347, 0.0004], ["Ga", 0.9991, 0.9995, 0.0011], ["Ga", 0.1642, 0.3312, 0.0017], ["Ga", 0.3348, 0.67, 0.0023], ["Ga", 0.3333, 0.1685, 0.9967], ["Ga", 0.5011, 0.4985, 0.0001], ["Ga", 0.6652, 0.8333, 0.9972], ["Ga", 0.5012, 0.0054, 0.9972], ["Ga", 0.6664, 0.332, 0.0001], ["Ga", 0.8359, 0.6656, 0.0016], ["Ga", 0.8357, 0.166, 0.9995], ["N", 0.165, 0.6657, 0.0138], ["N", 0.3343, 0.0026, 0.0131], ["N", 0.1659, 0.1657, 0.0137], ["N", 0.3345, 0.4997, 0.0134], ["N", 0.503, 0.8372, 0.0131], ["N", 0.5012, 0.3332, 0.013], ["N", 0.6675, 0.6676, 0.0126], ["N", 0.8313, 0.9982, 0.013], ["N", 0.6708, 0.1688, 0.0128], ["N", 0.8319, 0.4979, 0.0139], ["N", 0.0017, 0.8338, 0.0135], ["N", 0.9985, 0.3315, 0.0139], ["Ga", 0.166, 0.6666, 0.0547], ["Ga", 0.3341, 0.001, 0.0539], ["Ga", 0.1674, 0.1664, 0.0545], ["Ga", 0.3337, 0.4999, 0.0548], ["Ga", 0.5014, 0.8352, 0.0541], ["Ga", 0.4998, 0.3327, 0.0542], ["Ga", 0.6665, 0.6674, 0.0542], ["Ga", 0.8325, 0.9996, 0.0543], ["Ga", 0.6669, 0.1665, 0.0541], ["Ga", 0.8329, 0.4991, 0.0547], ["Ga", 0.0008, 0.8337, 0.0548], ["Ga", 0.9993, 0.333, 0.0547], ["N", 0.0, 0.5, 0.0682], ["N", 0.1667, 0.8333, 0.0682], ["N", 0.0, 0.0, 0.0682], ["N", 0.1667, 0.3333, 0.0682], ["N", 0.3333, 0.6667, 0.0682], ["N", 0.3333, 0.1667, 0.0682], ["N", 0.5, 0.5, 0.0682], ["N", 0.6667, 0.8333, 0.0682], ["N", 0.5, 0.0, 0.0682], ["N", 0.6667, 0.3333, 0.0682], ["N", 0.8333, 0.6667, 0.0682], ["N", 0.8333, 0.1667, 0.0682], ["Ga", 0.0, 0.5, 0.1094], ["Ga", 0.1667, 0.8333, 0.1094], ["Ga", 0.0, 0.0, 0.1094], ["Ga", 0.1667, 0.3333, 0.1094], ["Ga", 0.3333, 0.6667, 0.1094], ["Ga", 0.3333, 0.1667, 0.1094], ["Ga", 0.5, 0.5, 0.1094], ["Ga", 0.6667, 0.8333, 0.1094], ["Ga", 0.5, 0.0, 0.1094], ["Ga", 0.6667, 0.3333, 0.1094], ["Ga", 0.8333, 0.6667, 0.1094], ["Ga", 0.8333, 0.1667, 0.1094], ["N", 0.1667, 0.6667, 0.1228], ["N", 0.3333, 1.0, 0.1228], ["N", 0.1667, 0.1667, 0.1228], ["N", 0.3333, 0.5, 0.1228], ["N", 0.5, 0.8333, 0.1228], ["N", 0.5, 0.3333, 0.1228], ["N", 0.6667, 0.6667, 0.1228], ["N", 0.8333, 1.0, 0.1228], ["N", 0.6667, 0.1667, 0.1228], ["N", 0.8333, 0.5, 0.1228], ["N", 0.0, 0.8333, 0.1228], ["N", 1.0, 0.3333, 0.1228], ["Ga", 0.1667, 0.6667, 0.164], ["Ga", 0.3333, 1.0, 0.164], ["Ga", 0.1667, 0.1667, 0.164], ["Ga", 0.3333, 0.5, 0.164], ["Ga", 0.5, 0.8333, 0.164], ["Ga", 0.5, 0.3333, 0.164], ["Ga", 0.6667, 0.6667, 0.164], ["Ga", 0.8333, 1.0, 0.164], ["Ga", 0.6667, 0.1667, 0.164], ["Ga", 0.8333, 0.5, 0.164], ["Ga", 0.0, 0.8333, 0.164], ["Ga", 1.0, 0.3333, 0.164], ["N", 0.0, 0.5, 0.1775], ["N", 0.1667, 0.8333, 0.1775], ["N", 0.0, 0.0, 0.1775], ["N", 0.1667, 0.3333, 0.1775], ["N", 0.3333, 0.6667, 0.1775], ["N", 0.3333, 0.1667, 0.1775], ["N", 0.5, 0.5, 0.1775], ["N", 0.6667, 0.8333, 0.1775], ["N", 0.5, 0.0, 0.1775], ["N", 0.6667, 0.3333, 0.1775], ["N", 0.8333, 0.6667, 0.1775], ["N", 0.8333, 0.1667, 0.1775], ["Ga", 0.0, 0.5, 0.2187], ["Ga", 0.1667, 0.8333, 0.2187], ["Ga", 0.0, 0.0, 0.2187], ["Ga", 0.1667, 0.3333, 0.2187], ["Ga", 0.3333, 0.6667, 0.2187], ["Ga", 0.3333, 0.1667, 0.2187], ["Ga", 0.5, 0.5, 0.2187], ["Ga", 0.6667, 0.8333, 0.2187], ["Ga", 0.5, 0.0, 0.2187], ["Ga", 0.6667, 0.3333, 0.2187], ["Ga", 0.8333, 0.6667, 0.2187], ["Ga", 0.8333, 0.1667, 0.2187], ["N", 0.1667, 0.6667, 0.2322], ["N", 0.3333, 1.0, 0.2322], ["N", 0.1667, 0.1667, 0.2322], ["N", 0.3333, 0.5, 0.2322], ["N", 0.5, 0.8333, 0.2322], ["N", 0.5, 0.3333, 0.2322], ["N", 0.6667, 0.6667, 0.2322], ["N", 0.8333, 1.0, 0.2322], ["N", 0.6667, 0.1667, 0.2322], ["N", 0.8333, 0.5, 0.2322], ["N", 0.0, 0.8333, 0.2322], ["N", 1.0, 0.3333, 0.2322], ["H", 0.3333, 1.0, 0.2537], ["H", 0.1667, 0.1667, 0.2537], ["H", 0.3333, 0.5, 0.2537], ["H", 0.5, 0.8333, 0.2537], ["H", 0.6667, 0.6667, 0.2537], ["H", 0.6667, 0.1667, 0.2537], ["H", 0.8333, 0.5, 0.2537], ["H", 0.0, 0.8333, 0.2537], ["H", 1.0, 0.3333, 0.2537], ["Mg", 0.3335, 0.4938, 0.6471], ["O", 0.448, 0.1608, 0.681], ["O", 0.0512, 0.5201, 0.794], ["Mg", 0.6725, 0.1797, 0.6445], ["O", 0.716, 0.03, 0.9027], ["O", 0.2986, 0.7081, 0.7413], ["O", 0.5124, 0.7655, 0.8548], ["Mg", 0.3808, 0.3893, 0.7623], ["O", 0.4638, 0.0577, 0.7454], ["Mg", 0.4967, 0.8442, 0.6445], ["O", 0.9985, 0.5119, 0.6313], ["Mg", 0.4761, 0.1696, 0.8221], ["O", 0.9124, 0.8247, 0.8583], ["O", 0.1799, 0.5632, 0.6819], ["Mg", 0.0099, 0.5225, 0.8893], ["Mg", 0.1419, 0.1781, 0.6447], ["Mg", 0.4381, 0.5618, 0.8413], ["N", 0.8138, 0.913, 0.6829], ["O", 0.1621, 0.3338, 0.9623], ["N", 0.6356, 0.5666, 0.8463], ["Mg", 0.4643, 0.6871, 0.7548], ["N", 0.9882, 0.4897, 0.96], ["O", 0.1841, 0.8388, 0.6311], ["O", 0.8432, 0.6674, 0.6296], ["N", 0.8463, 0.7973, 0.7364], ["O", 0.4004, 0.8739, 0.6786], ["Mg", 0.0069, 0.8323, 0.9432], ["O", 0.0968, 0.8127, 0.8189], ["Mg", 0.768, 0.3288, 0.8552], ["O", 0.1868, 0.9697, 0.9054], ["N", 0.4032, 0.2634, 0.7944], ["O", 0.6688, 0.3332, 0.9589], ["Hf", 0.7044, 0.8843, 0.7186], ["Mg", 0.0581, 0.4658, 0.8351], ["Mg", 0.0076, 0.3506, 0.6501], ["Mg", 0.277, 0.5561, 0.7973], ["O", 0.6554, 0.3369, 0.631], ["N", 0.1902, 0.6651, 0.8606], ["Mg", 0.8247, 0.743, 0.69], ["Mg", 0.3352, 0.8738, 0.7615], ["O", 0.1772, 0.126, 0.8545], ["N", 0.8068, 0.5895, 0.7927], ["O", 0.2272, 0.4325, 0.8302], ["Mg", 0.6511, 0.0747, 0.7535], ["O", 0.8582, 0.3934, 0.6828], ["N", 0.6676, 0.8319, 0.9566], ["O", 0.4878, 0.4817, 0.6286], ["N", 0.5051, 0.0151, 0.9582], ["Mg", 0.8243, 0.4058, 0.7916], ["Mg", 0.5473, 0.4628, 0.884], ["Mg", 0.6804, 0.1661, 0.9428], ["O", 0.314, 0.1616, 0.6319], ["Mg", 0.8805, 0.6516, 0.8348], ["O", 0.8452, 0.1611, 0.9586], ["Mg", 0.1956, 0.8079, 0.8955], ["Mg", 0.224, 0.2534, 0.8195], ["O", 0.9154, 0.5152, 0.8533], ["O", 0.1697, 0.3515, 0.6277], ["O", 0.1652, 0.511, 0.913], ["N", 0.9798, 0.6165, 0.7388], ["Hf", 0.3211, 0.6384, 0.8867], ["Mg", 0.8256, 0.2976, 0.7207], ["Mg", 0.5361, 0.523, 0.7038], ["N", 0.6424, 0.807, 0.6297], ["O", 0.8774, 0.8543, 0.9143], ["Mg", 0.6743, 0.6566, 0.9441], ["Mg", 0.4878, 0.8384, 0.9453], ["Mg", 0.0137, 0.8301, 0.6443], ["Mg", 0.4961, 0.3353, 0.939], ["Mg", 0.0506, 0.9602, 0.8292], ["Mg", 0.0245, 0.6902, 0.7837], ["Mg", 0.4829, 0.3235, 0.6505], ["Hf", 0.0342, 0.811, 0.7286], ["Mg", 0.1705, 0.3401, 0.7064], ["N", 0.7073, 0.0785, 0.7116], ["O", 0.7313, 0.2827, 0.7592], ["Hf", 0.2736, 0.8221, 0.8324], ["O", 0.6836, 0.5611, 0.6769], ["Mg", 0.8649, 0.1187, 0.6832], ["N", 0.3788, 0.812, 0.9082], ["N", 0.044, 0.1003, 0.795], ["Mg", 0.8494, 0.6914, 0.8928], ["O", 0.8506, 0.3445, 0.9062], ["Hf", 0.6036, 0.4911, 0.8075], ["N", 0.6912, 0.5301, 0.9135], ["O", 0.8426, 0.6617, 0.962], ["O", 0.0597, 0.2324, 0.6759], ["O", 0.365, 0.3906, 0.6827], ["N", 0.2276, 0.2161, 0.7364], ["O", 0.1674, 0.8285, 0.9606], ["N", 0.3282, 0.1766, 0.9577], ["Hf", 0.8279, 0.9868, 0.9355], ["Mg", 0.8976, 0.113, 0.8212], ["Mg", 0.0869, 0.251, 0.7592], ["O", 0.3614, 0.7848, 0.7989], ["O", 0.3364, 0.6637, 0.6298], ["Mg", 0.6593, 0.6455, 0.6413], ["Mg", 0.1137, 0.5253, 0.7512], ["Mg", 0.5377, 0.2559, 0.7581], ["O", 0.0155, 0.3393, 0.7317], ["Mg", 0.2106, 0.0918, 0.7698], ["O", 0.3332, 0.6666, 0.9629], ["Mg", 0.3492, 0.0077, 0.6501], ["N", 0.4937, 0.596, 0.7951], ["O", 0.4972, 0.5009, 0.9598], ["Mg", 0.504, 0.042, 0.7032], ["O", 0.3835, 0.4938, 0.8815], ["Mg", 0.5674, 0.8173, 0.8048], ["O", 0.5194, 0.6929, 0.7133], ["Mg", 0.3451, 0.709, 0.7019], ["O", 0.5055, 0.0157, 0.6288], ["O", 0.0051, 0.6697, 0.9117], ["Mg", 0.3276, 0.0052, 0.9451], ["O", 0.1639, 0.8931, 0.7623], ["N", 0.4077, 0.0083, 0.8512], ["Mg", 0.1528, 0.1663, 0.9453], ["Mg", 0.3239, 0.0984, 0.8779], ["Mg", 0.2339, 0.2912, 0.8865], ["N", 0.8379, 0.1604, 0.6359], ["Mg", 0.165, 0.6555, 0.9462], ["Mg", 0.8148, 0.4926, 0.6514], ["Mg", 0.0125, 0.5636, 0.698], ["O", 0.8967, 0.2514, 0.8468], ["O", 0.562, 0.4381, 0.7401], ["O", 0.007, 0.9924, 0.6291], ["Mg", 0.7681, 0.5848, 0.7499], ["Mg", 0.8218, 0.9638, 0.641], ["O", 0.6671, 0.317, 0.8205], ["N", 0.0403, 0.1732, 0.9083], ["Hf", 0.8303, 0.4937, 0.9382], ["Mg", 0.712, 0.7842, 0.8508], ["Mg", 0.3258, 0.499, 0.9508], ["Mg", 0.032, 0.9956, 0.8893], ["Mg", 0.0147, 0.3392, 0.9397], ["Mg", 0.3454, 0.2243, 0.7046], ["O", 0.2468, 0.4561, 0.7628], ["O", 0.9916, 0.9943, 0.9613], ["O", 0.016, 0.763, 0.6854], ["O", 0.765, 0.9144, 0.8192], ["Mg", 0.829, 0.9, 0.7779], ["N", 0.6453, 0.8924, 0.7634], ["Mg", 0.5342, 0.936, 0.8802], ["Mg", 0.8889, 0.196, 0.8881], ["Mg", 0.1791, 0.667, 0.6464], ["O", 0.41, 0.2749, 0.8964]]}, "definitions": "The barrier for holes is the channel's valence edge less the insulator's, and that for electrons is the insulator's conduction edge less the channel's. By our own rule, the glass's valence edge passes over one filled level for every 20 anions, which in oxides usually puts it 0.2 to 0.7 eV under the highest, and with nitrogen can put it further. Its conduction edge passes over up to as many empty levels that are spread over fewer than ten atoms.", "run_times": ["r²SCAN and HSE06 on the channel's crystal (4 atoms): 11 s on 16 vCPUs (Intel Xeon).", "melt, quench and vibrations of the glass with PET-MAD, 6 runs (135 atoms): 2,556 to 2,738 s each on 4 vCPUs (AMD EPYC).", "r²SCAN relaxation of the glass in the DFT code, 6 runs (135 atoms): 140 to 1,741 s each on 16 vCPUs (AMD EPYC, Intel Xeon).", "levels of the glass in the DFT code, once with HSE06 and twice with dielectric-dependent PBE0, 6 runs (135 atoms): 454 to 996 s each on 16 vCPUs (AMD EPYC, Intel Xeon).", "melt and quench of the insulator on the channel with PET-MAD, 10 runs (313 atoms): 1,336 to 3,132 s each on 16 vCPUs (AMD EPYC).", "r²SCAN relaxation of the stack in the DFT code, 10 runs (403 atoms): 524 to 1,206 s each on 16 vCPUs (AMD EPYC, Intel Xeon)."]}